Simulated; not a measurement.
{"formula": "Ba3P2Se8", "space_group": "P2_1/c", "property": "point defect", "of": {"defect": "O on Se's site", "site": ["Se", "4e", 0.1248, 0.5472, 0.1537]}, "method": {"name": "HSE06 supercell at one k-point, with the atoms held where r²SCAN+rVV10 left them after a search in PBEsol, and corrected for its size", "program": "VASP 6.6.1, with our DFT code for the band gap and the permittivities, and pydefect 0.10.1 for the correction"}, "notes": ["VASP then ran HSE06 on one of the defect's structures and on the perfect cell, with the atoms held. Those are the states that were stable in r²SCAN or might become so, and the hybrid hasn't tested any other charge. The valence-band top is the perfect cell's highest level, moved by r²SCAN's step from its k-point to the true top, and the gap of 2.0 eV is HSE06's by our DFT code.", "An electron that might trap itself beside it wasn't sought. Only the nearest neighbours are listed, so longer bonds may be left out.", "The remaining notes are on the crystal's structure and ground state.", "The gap in r²SCAN+rVV10 is typically 20 to 30% too narrow, by our tests."], "caution": "The crystal's structure or ground state is in some doubt; see the notes after the results.", "values": {"host_band_gap_eV": 2.04, "stable_charges": [0], "transition_levels": []}, "structure": {"cell": {"a": 18.019, "b": 6.888, "c": 12.241, "beta": 89.69}, "sites": [["Ba", "4e", 0.0783, 0.0083, 0.1478], ["Ba", "4e", 0.2545, 0.0682, 0.4719], ["Ba", "4e", 0.4231, 0.516, 0.3271], ["P", "4e", 0.1389, 0.5459, 0.3326], ["P", "4e", 0.3619, 0.0206, 0.1673], ["Se", "4e", 0.0695, 0.716, 0.8975], ["Se", "4e", 0.0908, 0.2309, 0.8927], ["Se", "4e", 0.1248, 0.5472, 0.1537], ["Se", "4e", 0.2486, 0.5856, 0.409], ["Se", "4e", 0.2513, 0.1429, 0.2005], ["Se", "4e", 0.3781, 0.7345, 0.0913], ["Se", "4e", 0.4199, 0.0098, 0.326], ["Se", "4e", 0.421, 0.2345, 0.0646]], "relaxed_in": "r²SCAN+rVV10", "starting_structure": "a calculated one from the Materials Project"}, "ground_state": {"method": "r²SCAN+rVV10", "program": "our DFT code", "energy_above_hull_meV_per_atom": 7, "magnetic_order": "none"}, "notes_on_the_results": {"notes": ["Charges from +2 to −2 were calculated, in a supercell of 104 atoms whose images lie 13.8 Å apart. There, at one mean-value k-point, away from Γ, VASP relaxed 20 defect structures with PBEsol, and then, with r²SCAN+rVV10, the best at each charge that the defect held. A relaxation stops, often at its first step in the second functional, once it is predicted to gain under 4 meV more in the first or 8 meV in the second, and that gain is counted. One that runs out of steps may have up to 50 meV left. The size correction (after Kumagai and Oba) uses a static permittivity of 11.2 to 13.6 by axis. Of three sites it is on the one that is lowest at a charge of 0, by 0.22 and 0.26 eV in PBEsol. Its other charges were started only there, and on another site its levels may differ. Of the eight sites that Se has, only three were calculated.", "The defect is neutral at every Fermi level, with no level found in the gap. No positive state was found to be stable in the gap. No negative state was found to be stable in the gap.", "Counting from the valence-band top, the study from r²SCAN+rVV10's energies, in the same gap, has no level in the gap.", "At a charge of 0, it has 1 P at 1.54 Å, where Se had 1 P at 2.21 Å, and lies 0.8 Å off the site.", "The remaining notes are on the crystal's structure and ground state.", "Learned potentials relaxed some other structures of this formula and put them higher, and DFT didn't calculate them, so one may still be lower."], "on_the_method": {"known_error": "This sort of defect wasn't checked systematically, but donors' levels deeper than 0.1 eV were 0.3 eV from measured ones on average, and anion vacancies' 0.5 eV."}}, "run_times": {"this_property": ["Our DFT code, r²SCAN single point, 2 runs (52 atoms): 12 s (8 k-points) and 31 s (30 k-points) on 16 vCPUs (AMD EPYC).", "Our DFT code, r²SCAN single point with band energies, 3 runs (52 atoms): from 19 s (8 k-points, bands at 5 k-points) to 51 s (8 k-points, bands at 32 k-points) on 16 vCPUs (AMD EPYC), summing to 1.7 min.", "Our DFT code, HSE06 single point (52 atoms, 4 k-points): 7.3 min on 32 vCPUs (AMD EPYC).", "Our DFT code, r²SCAN DFPT Γ-point phonons, permittivity and Born charges with their ground state (52 atoms, 12 k-points, further k-points of its own for the field's response): 15 min on 16 vCPUs (AMD EPYC).", "pydefect, finite-size charge corrections, 16 runs: 2 to 4 s each on 4 vCPUs, summing to 41 s.", "Its runs, timed or not, include those on the perfect crystal, and the semilocal search for the defect's structures."]}}